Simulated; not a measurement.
{"material": "amorphous SiO₂/largely crystalline HfO₂ with an oxide layer of 50% Dy and 50% Sn", "family": "dipole layers between amorphous silica and largely crystalline hafnia", "design": {"dopant": "Sn", "codopant": "Dy", "share": 50}, "added_cations_1e14_per_cm2": {"Dy": 3.63, "Sn": 3.63}, "method": "Learned potentials made this structure. NEP89 quenched the two films, and PET-MAD relaxed them, and then, with every mass set to 25 u, melted the middle of the stack at 5000 K, held it at 3200 K for 4.5 ps, cooled it to 1400 K in 9 ps and then to 100 K, and relaxed it. r²SCAN in our DFT code at 500 eV (PAW, Γ point, dipole correction) then relaxed it for up to 12 steps, towards 0.12 eV/Å. Atoms tagged 0 stayed where the potentials put them, and those tagged 2 moved as one body. The undoped stacks' and crystalline oxides' values were calculated beforehand in our DFT code, with the same PAW files. A threshold shift is the vacuum step of a blank, which is the same stack with a layer of HfO₂, less this stack's. The learned potential is poor for open 4f shells, so it melted Y in place of Dy, and only the DFT relaxation tells the two apart. There Dy is trivalent, with its 4f electrons held in the core, so their levels are left out of the gap.", "check_against_measurements": "This method missed its check: for six elements, differences between mean shifts were 0.32 V off, where 0.25 was allowed and predicting no change gives 0.44. That supports a large change's direction, and not its size. The other quantities are unchecked. Measured with Dy alone, in other stacks: about −0.25 V from a 1 nm cap, of which an unknown share reached the interface (Van Elshocht et al., Journal of Vacuum Science and Technology B 27, 209, 2009). No measured shift was compared for Sn.", "limits": "There is no silicon channel, gate metal or fixed charge, and the layer was put at the interface by hand. The potentials have no explicit long-range electrostatics. PET-MAD's energies favour large dipoles more than r²SCAN's do, so it probably exaggerates differences between layers. The slab's free faces can set its gap. The melt's height is fixed by an assumed volume for each oxide, which the added thickness mostly repeats.", "note": "This is one small glass. Its step scatters from glass to glass by 0.6 to 1.2 V, depending on the layer, so only the mean of many is a prediction. A state's shares are as our DFT code divides it among the atoms, and another division would give other shares.", "caution": "Some of these results are doubtful; see the notes after them.", "zero_of_the_shifts": "The blank only adds HfO₂ to HfO₂, which should shift nothing, yet its vacuum step lies 0.26 ± 0.05 V from that of the stack with no layer, for an unknown cause. So the zero of these shifts is unsure by about that much, and those from the blank were mostly more negative than the measured ones. This layer's mean shift is negative from the blank and positive from the stack with no layer, so the calculation doesn't show which way it moves a threshold.", "threshold_shift_of_all_cells_V": {"mean": -0.231, "standard_error": 0.069, "cells": 121, "mean_from_the_stack_with_no_layer": 0.03}, "r2SCAN": {"vacuum_step_hafnia_less_silica_eV": -0.146, "slab_gap_eV": 1.161, "highest_filled_state_shares": {"O": 0.95, "Si": 0.0, "Hf": 0.05, "Sn": 0.0, "Dy": 0.0}, "lowest_empty_state_shares": {"O": 0.53, "Si": 0.04, "Hf": 0.01, "Sn": 0.4, "Dy": 0.01}, "threshold_shift_V": -1.316, "largest_force_left_eV_per_angstrom": 0.4, "dopants": {"Dy": {"effective_coordination_number": 5.3, "oxygen_bond_angstrom": 2.274, "share_of_its_oxygens_on_Si": 0.65, "share_of_its_oxygens_on_Hf": 0.45}, "Sn": {"effective_coordination_number": 4.83, "oxygen_bond_angstrom": 2.025, "share_of_its_oxygens_on_Si": 0.58, "share_of_its_oxygens_on_Hf": 0.37}}, "Si_O_Si_bridges": 36, "oxygens_on_one_Si": 24, "O_O_bonds": 0}, "structure_from_the_learned_potentials": {"cell_angstrom": [10.5, 10.5, 29.0], "elements": "O Si O O O O O O O O O O O Si Si Si O O Si Si O O O O Si Si O Si Si O Si O Si O O O O Si O Si Si O O O Si O O O O O Si O O O O O O O Si O Si O Si O O Si Si Si Si O O O Hf O O Hf Hf O O O O O O O O O O O O Hf O O O Hf O Hf O O O O O O Hf O Hf O O Hf Hf Hf O O Hf O O O Hf Hf O O O O Hf O Hf Hf O Hf O Hf O Hf O O Hf Hf O O O Hf O O O Hf O O Sn Dy O Sn O O Dy O Dy O O O Dy O O Sn Sn O O O", "tags": "0110011100010000110011011111000110010011100000101001011000011110001100111112112222211121222111121121222111221121222211221121212211222112221112121111111111111111111111", "positions_angstrom": [[9.02, 7.674, 6.06], [7.94, 8.439, 12.296], [3.092, 7.388, 10.774], [6.569, 7.898, 8.67], [5.704, 0.952, 7.711], [4.034, 8.495, 12.947], [6.9, 7.702, 13.294], [10.456, 5.607, 12.512], [7.184, 9.766, 6.122], [5.627, 4.313, 5.494], [6.888, 3.154, 7.378], [2.582, 1.503, 9.957], [9.786, 10.264, 6.019], [10.114, 6.482, 6.398], [3.222, 9.884, 6.34], [6.782, 3.162, 5.75], [7.598, 10.047, 12.34], [2.088, 3.719, 11.818], [4.653, 4.762, 6.759], [9.652, 3.538, 6.034], [5.871, 5.836, 10.391], [1.807, 9.432, 9.707], [3.261, 10.345, 7.892], [5.863, 2.716, 9.758], [2.622, 4.44, 13.176], [1.894, 7.811, 9.761], [1.52, 7.705, 12.869], [2.336, 9.946, 16.571], [9.175, 4.836, 8.656], [6.327, 1.685, 5.26], [5.993, 0.391, 6.188], [7.039, 10.385, 9.828], [3.045, 7.366, 12.395], [0.166, 2.249, 5.893], [3.303, 5.57, 6.335], [2.557, 0.821, 17.412], [5.41, 5.811, 7.725], [2.508, 6.942, 6.752], [3.358, 5.868, 12.943], [4.952, 3.293, 14.814], [7.62, 8.945, 9.33], [2.224, 7.022, 8.344], [3.272, 8.268, 6.26], [9.987, 6.098, 7.99], [8.67, 9.215, 6.55], [1.891, 0.118, 5.718], [8.034, 8.147, 10.685], [4.352, 3.371, 7.596], [7.581, 1.925, 11.793], [10.084, 5.055, 5.588], [0.534, 0.724, 6.422], [9.46, 8.034, 12.726], [1.067, 7.062, 6.04], [0.524, 2.413, 16.164], [9.402, 4.234, 10.15], [8.748, 9.251, 8.172], [8.274, 3.358, 5.178], [9.363, 3.619, 7.618], [5.638, 2.512, 8.184], [9.545, 5.166, 15.031], [6.782, 0.599, 11.267], [6.41, 10.138, 14.766], [9.524, 4.64, 13.462], [4.597, 10.316, 5.62], [0.81, 0.624, 8.052], [6.348, 6.304, 8.925], [0.193, 7.168, 12.113], [8.927, 7.185, 17.429], [2.168, 0.381, 8.941], [7.698, 5.417, 8.92], [7.537, 1.652, 15.972], [0.504, 7.294, 10.505], [1.062, 7.498, 18.795], [3.334, 4.315, 17.644], [6.483, 10.361, 17.761], [2.156, 0.909, 23.389], [2.465, 0.07, 19.575], [1.611, 4.37, 14.412], [3.905, 7.308, 23.821], [3.904, 10.115, 23.761], [7.403, 10.117, 23.769], [7.406, 2.058, 23.82], [3.905, 4.866, 23.766], [1.053, 10.125, 15.624], [7.424, 4.048, 20.24], [6.252, 2.869, 13.979], [9.145, 4.912, 21.813], [5.457, 6.116, 18.321], [9.154, 7.633, 22.005], [9.154, 0.911, 23.391], [5.654, 10.16, 21.808], [2.685, 6.441, 18.945], [3.648, 9.491, 15.813], [5.824, 10.1, 19.663], [0.402, 8.811, 20.189], [2.155, 6.16, 23.394], [0.014, 6.869, 17.083], [3.92, 3.907, 20.214], [9.144, 10.161, 21.807], [9.916, 3.066, 13.271], [7.403, 4.868, 23.775], [5.654, 4.912, 21.812], [5.656, 0.91, 23.393], [0.311, 6.041, 19.926], [5.647, 4.662, 19.589], [3.93, 9.157, 20.148], [3.905, 2.056, 23.819], [0.406, 3.496, 22.293], [9.264, 4.743, 19.627], [3.873, 2.39, 17.82], [2.153, 4.908, 21.811], [8.346, 6.025, 18.352], [3.907, 8.746, 22.29], [2.156, 2.381, 22.002], [5.655, 7.633, 22.008], [2.152, 10.156, 21.806], [2.039, 4.589, 19.523], [7.363, 1.222, 13.961], [0.403, 10.115, 23.759], [0.406, 7.308, 23.819], [4.289, 1.03, 19.38], [7.41, 8.917, 20.209], [0.406, 8.745, 22.289], [0.468, 0.72, 19.589], [7.405, 3.501, 22.296], [0.258, 2.246, 18.151], [7.406, 7.309, 23.822], [3.906, 3.497, 22.293], [0.296, 3.498, 20.204], [7.421, 1.878, 17.959], [0.407, 2.056, 23.818], [9.154, 6.162, 23.396], [5.657, 2.383, 22.007], [5.805, 3.101, 18.267], [9.164, 10.098, 19.647], [5.656, 6.161, 23.397], [9.155, 2.385, 22.005], [0.404, 4.866, 23.764], [0.641, 4.417, 17.877], [0.443, 1.244, 14.593], [8.929, 3.178, 18.304], [2.155, 7.63, 22.004], [5.355, 7.218, 15.656], [7.405, 8.75, 22.293], [1.65, 1.232, 13.036], [5.304, 0.655, 11.884], [5.006, 8.806, 14.585], [3.419, 1.724, 11.917], [9.158, 0.402, 14.426], [0.272, 2.592, 11.287], [5.274, 4.748, 15.478], [8.102, 7.541, 16.092], [7.102, 6.061, 14.771], [9.156, 8.64, 18.137], [8.165, 9.862, 16.32], [9.216, 0.677, 17.819], [7.476, 0.97, 19.833], [2.067, 9.114, 17.988], [7.161, 4.134, 10.939], [7.978, 4.916, 12.996], [4.356, 2.247, 15.862], [4.152, 5.998, 16.845], [0.865, 5.197, 16.062], [2.422, 6.481, 16.059], [3.877, 3.409, 13.535], [2.162, 2.532, 18.968]]}, "structure_after_r2SCAN": {"cell_angstrom": [10.5, 10.5, 29.0], "elements": "O Si O O O O O O O O O O O Si Si Si O O Si Si O O O O Si Si O Si Si O Si O Si O O O O Si O Si Si O O O Si O O O O O Si O O O O O O O Si O Si O Si O O Si Si Si Si O O O Hf O O Hf Hf O O O O O O O O O O O O Hf O O O Hf O Hf O O O O O O Hf O Hf O O Hf Hf Hf O O Hf O O O Hf Hf O O O O Hf O Hf Hf O Hf O Hf O Hf O O Hf Hf O O O Hf O O O Hf O O Sn Dy O Sn O O Dy O Dy O O O Dy O O Sn Sn O O O", "tags": "0110011100010000110011011111000110010011100000101001011000011110001100111112112222211121222111121121222111221121222211221121212211222112221112121111111111111111111111", "positions_angstrom": [[9.02, 7.674, 6.06], [8.218, 8.695, 12.176], [3.318, 7.657, 10.608], [6.569, 7.898, 8.67], [5.704, 0.952, 7.711], [4.238, 8.938, 12.721], [7.09, 8.157, 13.204], [10.601, 5.767, 12.257], [7.184, 9.766, 6.122], [5.627, 4.313, 5.494], [6.888, 3.154, 7.378], [2.618, 1.622, 9.789], [9.786, 10.264, 6.019], [10.114, 6.482, 6.398], [3.222, 9.884, 6.34], [6.782, 3.162, 5.75], [8.045, 10.313, 12.101], [2.499, 4.461, 11.28], [4.653, 4.762, 6.759], [9.652, 3.538, 6.034], [5.861, 5.842, 10.389], [1.798, 9.519, 9.752], [3.261, 10.345, 7.892], [5.622, 2.737, 9.797], [3.087, 4.907, 12.772], [2.017, 7.914, 9.686], [1.78, 7.823, 12.729], [2.911, 10.628, 16.071], [9.175, 4.836, 8.656], [6.327, 1.685, 5.26], [5.993, 0.391, 6.188], [7.014, 10.382, 9.754], [3.352, 7.724, 12.224], [0.166, 2.249, 5.893], [3.303, 5.57, 6.335], [2.935, 1.541, 16.872], [5.41, 5.811, 7.725], [2.508, 6.942, 6.752], [3.896, 6.277, 12.702], [5.391, 3.759, 14.303], [7.626, 8.949, 9.298], [2.224, 7.022, 8.344], [3.272, 8.268, 6.26], [9.987, 6.098, 7.99], [8.67, 9.215, 6.55], [1.891, 0.118, 5.718], [8.153, 8.191, 10.632], [4.352, 3.371, 7.596], [7.854, 2.126, 11.331], [10.084, 5.055, 5.588], [0.534, 0.724, 6.422], [9.704, 8.214, 12.642], [1.067, 7.062, 6.04], [0.92, 3.0, 15.642], [9.705, 4.266, 10.122], [8.748, 9.251, 8.172], [8.274, 3.358, 5.178], [9.363, 3.619, 7.618], [5.638, 2.512, 8.184], [9.891, 5.576, 14.861], [7.045, 0.732, 11.126], [6.963, 10.623, 14.498], [9.586, 5.068, 13.372], [4.597, 10.316, 5.62], [0.81, 0.624, 8.052], [6.348, 6.304, 8.925], [0.423, 7.371, 11.994], [9.588, 7.691, 17.038], [2.168, 0.381, 8.941], [7.698, 5.417, 8.92], [8.069, 2.356, 15.523], [0.652, 7.369, 10.403], [1.672, 8.095, 18.262], [3.934, 4.772, 17.165], [7.167, 10.94, 17.344], [2.914, 1.454, 22.918], [3.094, 0.545, 19.211], [1.903, 4.746, 13.83], [4.663, 7.853, 23.35], [4.663, 10.66, 23.291], [8.162, 10.662, 23.298], [8.165, 2.603, 23.349], [4.664, 5.41, 23.296], [1.684, 10.709, 15.014], [8.163, 4.519, 19.744], [6.602, 3.336, 13.29], [9.904, 5.457, 21.342], [6.191, 6.495, 17.655], [9.912, 8.178, 21.535], [9.913, 1.456, 22.921], [6.412, 10.705, 21.337], [3.363, 7.02, 18.247], [4.255, 10.331, 15.296], [6.496, 10.596, 19.23], [1.262, 9.414, 19.701], [2.914, 6.705, 22.923], [0.624, 7.331, 16.561], [4.672, 4.522, 19.718], [9.902, 10.706, 21.337], [9.863, 3.484, 13.01], [8.161, 5.413, 23.304], [6.412, 5.457, 21.342], [6.415, 1.455, 22.922], [1.079, 6.606, 19.397], [6.411, 5.206, 19.108], [4.645, 9.634, 19.671], [4.663, 2.601, 23.348], [1.164, 4.041, 21.823], [10.003, 5.26, 19.201], [4.536, 2.886, 17.378], [2.911, 5.452, 21.34], [9.01, 6.533, 17.954], [4.665, 9.291, 21.82], [2.914, 2.926, 21.531], [6.414, 8.178, 21.537], [2.911, 10.701, 21.335], [2.769, 5.124, 19.073], [7.838, 1.718, 13.702], [1.161, 10.66, 23.288], [1.164, 7.853, 23.348], [4.914, 1.466, 18.842], [8.136, 9.445, 19.705], [1.164, 9.29, 21.819], [1.132, 1.293, 19.171], [8.164, 4.046, 21.826], [1.019, 2.749, 17.713], [8.165, 7.854, 23.351], [4.664, 4.042, 21.822], [1.047, 4.055, 19.741], [8.127, 2.455, 17.604], [1.165, 2.602, 23.348], [9.912, 6.707, 22.926], [6.416, 2.928, 21.537], [6.464, 3.607, 17.814], [9.86, 10.657, 19.217], [6.415, 6.706, 22.926], [9.914, 2.93, 21.534], [1.162, 5.411, 23.294], [1.333, 4.884, 17.446], [0.843, 1.77, 14.181], [9.678, 3.681, 17.885], [2.914, 8.175, 21.533], [5.666, 7.852, 15.418], [8.163, 9.295, 21.823], [1.646, 2.135, 12.28], [5.619, 0.853, 11.874], [5.504, 9.354, 14.164], [3.983, 2.177, 11.293], [9.638, 0.837, 14.078], [0.678, 3.655, 11.406], [5.646, 5.231, 14.893], [8.635, 8.115, 15.813], [7.38, 6.598, 14.824], [9.996, 9.106, 17.756], [8.744, 10.349, 15.984], [9.882, 1.181, 17.346], [8.191, 1.505, 19.404], [2.726, 9.713, 17.433], [7.105, 4.29, 11.233], [8.103, 5.499, 12.925], [4.964, 2.69, 15.386], [4.534, 6.563, 16.524], [1.367, 5.584, 15.618], [2.935, 6.778, 15.394], [4.218, 3.754, 13.055], [2.896, 3.065, 18.615]]}, "notes_on_the_results": {"known_limit": "Where our DFT code holds a lanthanide's 4f shell in the core, it uses pslibrary's PAW files with an added f projector. That projector was set by agreement with VASP, so a repeat in VASP isn't wholly independent. "}, "run_times": ["melt and quench of 2 cells with the learned potential PET-MAD, 64 runs (166 atoms): 2,540 to 7,335 s each on 4 vCPUs (AMD EPYC, Intel Xeon).", "r²SCAN relaxation in our DFT code, 127 runs (166 atoms): 110 to 2,167 s each on 16 vCPUs (AMD EPYC, Intel Xeon).", "HSE06 single point in our DFT code, 3 runs (166 atoms): 571 to 743 s each on 16 vCPUs (AMD EPYC)."]}